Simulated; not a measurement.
{"formula": "Li2SrCu2N2", "space_group": "I4_1/amd", "property": "relaxed structure and formation energy", "method": {"name": "r²SCAN", "program": "dft", "known_error": "On compounds other than oxides and halides in our tests, it missed measured formation enthalpies by 0.06 eV per atom and volumes by 1.6% on average. Its competing phases and elements may have used any of our builds. Put on one zero, their energies agreed within 0.13 meV per atom in nine of ten, but about one magnetic run in fifty ended in another state."}, "notes": ["A learned potential took the relaxation's first steps, and DFT finished it. No distortion of lower symmetry was looked for, except any that an order of spins or orbitals brings, so the crystal may be unstable against one.", "The hull is built from a list of measured and predicted phases of these elements, in the same method. Most of those were relaxed by a learned potential and then loosely by DFT, which in a few left the potential's cell as it was.", "In our tests the cohesive energies of 22 transition metals missed by 0.4 eV per atom on average, and a compound carries its elements' errors in proportion.", "The formation energy is relative to bcc Li, fcc Sr (ferromagnetic in r²SCAN, unlike the real metal; the moments lower that metal by about 8 meV per Sr atom), fcc Cu and N₂ molecules.", "Our list of phases has no other structure of this formula, so none was compared."], "caution": "Some of these results are doubtful; see the notes after them.", "values": {"formation_energy_eV_per_atom": -0.445, "energy_above_hull_meV_per_atom": 2, "cohesive_energy_eV_per_atom": 3.63, "band_gap_eV": 0.14, "gap_is_direct": false, "least_direct_gap_eV": 0.29, "density_g_per_cm3": 4.52, "volume_Å3_per_atom": 13.46, "magnetic_order": "none", "dimensions_of_bonding": 3, "is_polar": false, "nearest_neighbours_Å": {"Cu–N": 1.84, "Li–N": 2.06, "Sr–N": 2.67}, "neighbours": {"Li": "3 N (2 at 2.06 and 1 at 2.16 Å), 2 Li at 2.22 Å and 6 Cu (4 at 2.75 and 2 at 2.80 Å)", "Sr": "4 N at 2.67 Å, 2 Li at 2.86 Å and 8 Cu at 3.27 Å", "Cu": "2 N at 1.84 Å (177° apart), 6 Li (4 at 2.75 and 2 at 2.80 Å) and 4 Sr at 3.27 Å", "N": "2 Cu at 1.84 Å (177° apart), 3 Li (2 at 2.06 and 1 at 2.16 Å) and 2 Sr at 2.67 Å [NCu₂Li₃Sr₂ pentagonal bipyramid]"}, "shortest_distances_of_other_pairs_Å": {"Cu–Cu": 3.5, "Sr–Sr": 3.68}, "lowest_mixture_of_other_formulas": [{"formula": "Li2CuN", "space_group": "Pnma", "share_of_atoms": 0.571, "formation_energy_eV_per_atom": -0.369, "structure_is_from": "Alexandria"}, {"formula": "SrCuN", "space_group": "Pnma", "share_of_atoms": 0.429, "formation_energy_eV_per_atom": -0.55, "structure_is_from": "the Materials Project"}], "energy_above_that_mixture_meV_per_atom": 2}, "structure": {"origin_choice": 2, "cell": {"a": 3.681, "c": 27.804}, "sites": [["Li", "8e", 0, 0.25, 0.7722], ["Sr", "4a", 0, 0.75, 0.125], ["Cu", "8e", 0, 0.25, 0.3036], ["N", "8e", 0, 0.25, 0.0555]], "relaxed_in": "r²SCAN", "before_relaxation": {"source": "a calculated one, made by putting other elements into a structure from the Materials Project or the Crystallography Open Database and relaxing it with the learned potential PET-OMat", "space_group": "I4_1/amd", "origin_choice": 2, "cell": {"a": 3.708, "c": 27.864}, "sites": [["Li", "8e", 0, 0.25, 0.7723], ["Sr", "4a", 0, 0.75, 0.125], ["Cu", "8e", 0, 0.25, 0.3014], ["N", "8e", 0, 0.25, 0.0565]]}}, "notes_on_the_results": {"notes": ["With a gap as narrow as this crystal's, r²SCAN can put the wrong valley lowest, as it does in Ge.", "Through its 3 N, Li shares edges with 2 Li and 1 Sr, and corners with 2 Li (Li–N–Li 127°) and 4 Sr. Through its 4 N, Sr shares edges with 2 Li, and corners with 8 Li and 4 Sr (Sr–N–Sr 87°). That count leaves out Cu.", "No moments survive from a start with parallel spins.", "The band gap is indirect, from the zone-boundary point k = (0.5, 0, 0.5) to the zone-boundary point k = (0.5, 0.5, 0). The least direct gap lies at the zone-boundary point k = (0.5, 0.5, 0). Here k is in the reciprocal axes of the conventional cell.", "In r²SCAN, a gap as narrow as this crystal's is often half the real one, or less."]}, "run_times": {"relaxation_and_ground_state": ["The learned potential PET-MAD, first guess at the structure, which DFT may not use (14 atoms): 10 s on 4 vCPUs (AMD EPYC).", "r²SCAN single point, 4 runs (14 atoms): from 5 s (81 k-points, light settings) to 11 s (49 k-points, spin-polarised) on 4 vCPUs, summing to 30 s.", "r²SCAN relaxation (14 atoms, 128 k-points, 5 steps): 10 s on 4 vCPUs (Intel Xeon).", "r²SCAN single point with band energies (14 atoms, 144 k-points, bands at 91 k-points): 9 s on 16 vCPUs (AMD EPYC).", "r²SCAN single point with band energies, 2 runs (14 atoms, 144 k-points): 14 s (bands at 29 k-points) and 15 s (bands at 21 k-points) on 4 vCPUs (Intel Xeon).", "Together these used 7.7 vCPU-minutes."]}}